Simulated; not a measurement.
{"film": "MoSi2", "face": "tetragonal MoSi₂(112)", "precursor": "MoO2Br2", "co_reactants": ["SiCl4", "H2"], "about": "A calculated cycle of thermal atomic layer deposition (ALD), in growth on one face of the film itself, so it says nothing of nucleation on another material. Its values are calculated, and use a measurement only where they say so. The precursor and the process may never have been tried, and volatility wasn't calculated. * marks an adsorbed species, (g) a gas and (s) a solid. Formulas show which atoms are joined, and no multiple bonds.", "caveat": "In rev-vdW-DF2's tests of this slab with Cl, CO and an adatom, a finer k-mesh than the energies' moved an energy of adsorption by up to 0.02 eV (1.8%), a wider cell (where the site was the same) by 0.03 eV (2.3%), and more held layers by 0.09 eV (7.4%), where the percentages are of those energies' mean size. Its outer atoms shift off their symmetric places, in patterns that lie within 0.02 eV a cell of one another. The film is taken to be this form of the crystal, though it may grow in another, or be amorphous.", "series": ["Thermal ALD on tetragonal MoSi₂(112) with SiCl4 and then H2, in which the metal's precursor changes", "Thermal ALD on tetragonal MoSi₂(112) from MoO2Br2, in which the co-reactant changes", "Thermal ALD from MoO2Br2 and SiCl4 and then H2, in which the film or its face changes"], "conditions": "MoO2Br2 at 10 Pa for 2 s, then SiCl4 at 100 Pa for 10 s, then H2 at 100 Pa for 10 s, each followed by 5 s in vacuum.", "method": {"slab": "The slab was cut from the crystal at rev-vdW-DF2's lattice (a = 3.215, c = 7.867 Å), and is 8.3 Å thick, with its lowest 57% of atoms held and Si outermost. In rev-vdW-DF2 it had the lowest surface energy of 19 endings of 9 low-index faces that aren't polar, each in its smallest cell, at chemical potentials midway between those of the film's equilibria with its two neighbouring solids.", "dft": "Plane-wave PAW DFT in our DFT code. Each adsorbed fragment and each step was calculated alone on a slab about 11 to 14 Å wide. Learned potentials proposed poses and paths, and rev-vdW-DF2 gave the structures and the adsorbates' harmonic vibrations. r²SCAN+rVV10, optB88-vdW and RPBE are single points on those. optB88-vdW is close kin to rev-vdW-DF2, so their agreement shows little. RPBE has no dispersion, and can leave a molecule unbound on those structures, which acts as a false barrier to its landing, so its kinetics means little for bulky precursors.", "network": "The steps were listed by rule: the loss of each ligand, the scissions of small fragments, chosen transfers of H and of ligands, and the ways to volatile products. A step outside that list may be faster. A metal complex or silane that any of our cycles doses is taken only in the pose in which it lands, even where a step makes it on the face. Some have a form that is lower by 0.2 to about 2 eV, so such a step can be far too slow.", "rates": "Harmonic transition-state theory, on the adsorbates' own modes less a saddle's lowest, with those under 50 cm⁻¹ raised to that, and ideal gases with their full entropy. There's no tunnelling, and equivalent paths count once. Diffusion and a molecule's landing in its adsorbed state are assumed to have no barrier. An atom joins or leaves a solid, with no barrier, as a bare adatom. On a flat face a lone one usually lies well above the solid, so the last ligand may leave more easily at a real step or island. A metal atom can also do so with one of the face's O, as at a kink, and in a further run with one halogen. Either can give etching, which may or may not be real. Where DFT's layers of a compound film's own elements, or of Al or Zn, gather into islands, atoms also pass straight between those and the solids, which can speed etching as well as growth, though a step's values are a lone adatom's. Other atoms first have to leave theirs.", "simulation": "Our own mean-field rate equations, with 15 sites a nm² and nothing fitted to measurements, ran from the clean face for up to 100 cycles. Residues can go on building up for thousands, so even a growth that isn't marked as still changing may later fall, or stop. By-products never return, one with a metal, Si or B but no C or H leaves no faster than its vapour pressure in that functional allows (where it isn't also a reactant, and the calculated solids and 100 Pa of O2 can make it up; RPBE's is often many powers of ten above the others', and can give false etching), and the face keeps its structure. In a cycle, residues stay on top and block the face, and a solid that their chemical potentials favour is only noted. The precursor was also run by itself, on the steps that all its cycles on this face share, and once more with its metal's carbides, nitrides, oxides and phosphides free to grow and one atomic layer of the film within reach. Any carbon of its own can also become graphite, with no barrier, in a third such run, and in no other. In those three its own O, and its N except on a nitride, are crowded as its other fragments are. No other solid has a surface of its own, so the model can miss the growth of an oxide that ends a real window. The cycles ended sooner only where they repeated exactly, or were very slow to integrate. Any others are marked as still changing if their deposit varied by over 5% plus 0.005 atoms a nm² in the last 30, unless they swing. A swing's mean can depend on the time steps. The metal and each calculated compound of the film's two elements can grow, with no barrier to nucleation or to mixing, though a bare metal atom reaches a compound only through its pure solid, and one atomic layer of the earlier film can react in each cycle, or in the whole of a reactant's run by itself. Many windows rest on that depth. Si or B that nothing takes up stays adsorbed, so its dose limits itself by assumption. Bare foreign adatoms that are under 1e-20 a site name no solid, unless the face also holds islands of them, or bare carbon chains.", "crowding": "A fragment's binding weakens as in DFT's layers of it, or of one with the same two or more atoms other than H, and steeply beyond the densest, which a small cell can make too sharp for a large ligand. Any other, and NH3, is raised by the layer's spreading pressure times its van der Waals footprint, and if it's volatile by at most its binding. Any attraction in DFT's layers is left out, unless single atoms gather into islands. A gas with a calculated vapour pressure counts as volatile above 1e-4 Pa, a sharp switch that can itself start or stop the growth. Only this cycle's own layers lend their curves, so another cycle on this face may crowd the same fragment differently. A molecule that may lie on top of the layer takes almost no room, so one that evaporates slowly can pile up past a layer. A metal complex's saddle is raised as its reactants are, and any other by the mean of its two sides. There are no hydrogen bonds between unlike species, so NH3 and H2O are hindered too much. In 5678 of our rev-vdW-DF2 calculations of a fragment or a saddle in a layer of another, made after this rule was chosen, the mean rise was 0.52 eV, and 0.80 eV by this rule, whose mean error was 0.50 eV (77% of the rises' mean size). 40% of those layers were of O, CO, Cl or F, and 75% on pure metals. A full layer can jam, since a step's products need their whole size in it, which can give a false lack of growth. Growth can be very sensitive to those sizes: making one residue 7% smaller cut one cycle's a hundredfold, and giving fragments that differ only in H their own sizes, in place of one, moved some onsets by over 200 K, in several functionals alike. The model also assumes that H crowds only H, that bare metal atoms crowd only each other, that a co-reactant's own O, N, halogen, Si, B, Al or Zn species crowd only each other (but for O beside a halide or oxide precursor), and that all the rest crowd each other. In DFT's layers those groups do crowd each other. The assumption stands in for a real layer's defects and for reactions on top of it, so the groups' amounts can add up to more than a real face holds. One further run has a single group."}, "checks_against_measurements": ["This model missed our pass mark against published processes (70% of each outcome right, and temperatures within 50 K, better than guessing their median and 75% in order). So did an earlier version, whose cases guided its changes. It ran at its own doses, on flat faces, and is fitted to no case, but wasn't built blind to any. Growth counted, self-limited or not, at any temperature that the paper tried, unless one foreign solid stayed favoured. The figures are rev-vdW-DF2's. Its new cases are too few for a pass. Of 6 processes that grew the metal, it grew it in 3, but all of those are just old cases with one more dose. In 6 that grew an oxide or a nitride, it grew no metal, but nothing else either. For 7 precursors, its temperatures of decomposition were a mean 219 K from the published ones (42% of the absolute temperature; +162 K with its sign), or 120 K (23%; +40 K) if their carbon can become graphite, against 85 K for guessing their median. Many of the published ones are only upper bounds, and one is disputed. On the old cases, which are no test of the changes, it grew the metal in 19 of the 24 that did (RPBE in 4, and rev-vdW-DF2 in 2 if every adsorbate crowds every other), and wrongly in 3 of the 11 that didn't. It was off by 78 K (16%; +58 K) in 18 lowest reported temperatures of growth, against 47 K for guessing, and by 267 K (50%; +255 K) in 8 of decomposition, or 126 K (24%; +37 K) with graphite, against 86 K. Temperatures outside 50 to 650 °C count as those ends, and without graphite 9 of the 15 precursors didn't decompose below 650 °C. Most of the processes that grew the metal burn the ligands of Ru, Rh or Ir, and none confirms the model's growth from a chloride, or of a silicide or an aluminide.", "Against the tabulated enthalpies of 26 whole reactions of 12 precursors (halides, carbonyls and RuO₄), for each molecule of precursor, the mean absolute error was 1.57 eV (47% of the mean size) in rev-vdW-DF2, 1.59 (47%) in r²SCAN+rVV10, 1.94 (57%) in optB88-vdW and 1.76 (52%) in RPBE. Every one was too far uphill in every method, so the methods' spread doesn't show this error. VASP repeated three of them in all but RPBE, and was a further 0.05 to 0.36 eV uphill (2% to 13% of the error). In rev-vdW-DF2, 93 differences between them of over 0.3 eV (5.1 on average) were 15% off, and 95% had the right sign. So rev-vdW-DF2 missed our pass mark (0.5 eV and 15%). For 3 that burn two precursors' ligands, the mean absolute error was 5.53 eV (8.9% of the mean size) in rev-vdW-DF2, 4.46 (7.1%) in r²SCAN+rVV10, 5.67 (9.1%) in optB88-vdW and 4.88 (7.8%) in RPBE. So rev-vdW-DF2 missed our pass mark (the same).", "Against 15 barriers of small molecules on Ru, Rh, Ir and NiAl, derived from measurements (three are those of functionals that match molecular beams, one of them RPBE), the mean absolute error was 0.41 eV (46% of the mean size) in rev-vdW-DF2, 0.50 (55%) in r²SCAN+rVV10, 0.35 (39%) in optB88-vdW and 0.16 (18%) in RPBE. On average rev-vdW-DF2 put the 7 from the gas 0.56 eV (77%) too low, the 5 splittings on the surface 0.29 eV (31%) too low and the 3 recombinations 0.28 eV (22%) too high. In rev-vdW-DF2, 29 differences between them of over 0.2 eV (0.87 on average) were 58% off, and 86% had the right sign. So rev-vdW-DF2 missed our pass mark (0.2 eV and 25%, with differences under 50% off and 85% right in sign). RPBE met it. Trends between faces are barely tested. No measured case had a halogen, a precursor or a large ligand, or was on Mo or a silicide.", "Against 9 binding energies of H, O and small molecules on Ru, Rh and Ir, derived from measurements, the mean absolute error was 0.33 eV (29% of the mean size) in rev-vdW-DF2, 0.49 (43%) in r²SCAN+rVV10, 0.33 (29%) in optB88-vdW and 0.29 (25%) in RPBE. In rev-vdW-DF2, all of them were too strong. RPBE's error is mostly that of NH₃ and two alkanes, which it binds too weakly or not at all. In rev-vdW-DF2, 7 differences between them of over 0.2 eV (0.61 on average) were 25% off, and 100% had the right sign. So rev-vdW-DF2 missed our pass mark (0.2 eV and 25%, with differences under 50% off and 85% right in sign). Trends between faces are barely tested. No measured case had a halogen, a precursor or a large ligand, or was on Mo or a compound."], "this_network": {"fragments": 77, "steps": {"with a saddle": 118, "with no saddle on their lowest proposed path": 4, "with an estimated top": 4, "dropped, since a fragment of theirs falls apart by itself": 1}, "layers": 10}, "how_steps_are_given": "Each functional's list is the reaction energy and the barrier (electronic, in eV), and log10 of the rate constant per second at 200, 300 and 400 °C. All are for the bare face, and count from reactants that lie apart, so crowding changes them. A rate is the constant times each reactant's coverage, and a landing's is for one site at its dose's pressure. The bonds and the prefactor are rev-vdW-DF2's, and the prefactor goes with the electronic barrier at 300 °C. The lists of fastest steps rank only scissions, chosen transfers and desorption, and not additions or most other reverse steps, which may be faster.", "cycle": {"simulation": "rev-vdW-DF2's at 575 °C", "outcome": "self-limited growth, off the film's composition, with solid SiO2 favoured", "its last cycle's balance for each Mo atom, to two figures, without traces but with side reactions, which an endless supply of gas can make huge": "2.2 MoO2Br2(g) + 3.8 SiCl4(g) + 7.7 H2(g) → 0.3 Mo3Si(s) + 0.11 Mo(s) + 0.83 MoOBr3(g) + 0.33 MoOBr2(g) + 0.048 MoO2Br(g) + 0.48 SiBr2(g) + 3 SiO(g) + 15 HCl(g) + 0.17 H2O(g) + 0.25 Br(g)", "route": "One closed route along that cycle's net flows, for one unit of Mo3Si. Others run beside it, so its net reaction needn't be the balance.", "net": {"reaction": "3 MoO2Br2(g) + 10 SiCl4(g) + 20 H2(g) → Mo3Si(s) + 3 SiBr2(g) + 6 SiO(g) + 40 HCl(g)", "electronic energy, and free energy at 200, 300 and 400 °C with each gas at 1 bar, in eV": {"rev-vdW-DF2": [39.2, 26.16, 23.49, 20.86], "r²SCAN+rVV10": [43.77, 30.72, 28.06, 25.43], "optB88-vdW": [40.86, 27.82, 25.15, 22.52], "RPBE": [36.62, 23.58, 20.91, 18.28]}, "agreement": "The functionals agree on the sign at 300 °C, where they differ by up to 7.15 eV, or 29% of its mean size.", "by_other_methods": {"about": "Enthalpy at 298 K, partly from measurement. The gases and the solid's free atoms are in each method, in Gaussians, with rev-vdW-DF2's vibrations. The atoms condense by their elements' measured enthalpies of sublimation (CRC Handbook, 2000), and a compound forms from its elements in rev-vdW-DF2. It has no spin–orbit coupling, whose lowering of a heavy atom would put deposition further downhill. No rate or simulation uses it. Against the tabulated enthalpies of 12 reductions of gaseous halides and oxides by H₂, the mean absolute error was 0.46 eV (20% of the mean size) in ωB97M-V, 0.55 (23%) in ωB97M(2) and 0.35 (15%) in CCSD(T). So ωB97M-V missed our pass mark (0.5 eV and 15%). On the 26 reactions by which the slabs' methods were checked, the mean absolute error was 0.72 eV (21% of the mean size) in ωB97M-V, 0.85 (25%) in ωB97M(2) and 0.32 (9.4%) in CCSD(T). On the 3 that burn ligands, the mean absolute error was 1.68 eV (2.7% of the mean size) in ωB97M-V, 1.68 (2.7%) in ωB97M(2) and 0.32 (2.1%) in CCSD(T) (on the 1 that gave a value). No scored case had Rh or Ir.", "enthalpy_at_25_°C_eV": {"CCSD(T)": 35.87, "ωB97M-V": 34.68, "ωB97M(2)": 37.12}}}, "doses": [{"dose": "MoO2Br2", "sum": "3 Mo3Si(s) + 3 MoO2Br2(g) → 12 Mo(s) + 3 SiBr2(g) + 6 O*", "steps": [{"step": "MoO2Br2(g) → MoO2Br2*", "times": "3", "rev-vdW-DF2": [-3.04, 0.0, 3.7, 3.6, 3.6], "r²SCAN+rVV10": [-3.33, 0.0, 3.7, 3.6, 3.6], "optB88-vdW": [-3.1, 0.0, 3.7, 3.6, 3.6], "RPBE": [-1.43, 0.0, 3.7, 3.6, 3.6]}, {"step": "MoO2Br2* → MoO2Br* + Br*", "times": "3", "rev-vdW-DF2": [-1.07, 0.11, 11.5, 11.7, 11.8], "r²SCAN+rVV10": [-1.29, 0.0, 13.0, 13.1, 13.1], "optB88-vdW": [-1.01, 0.15, 11.1, 11.3, 11.5], "RPBE": [-1.37, 0.11, 11.5, 11.7, 11.8], "bonds_at_the_saddle": "Mo–Br 3.33 Å", "log10_prefactor": 12.6}, {"step": "MoO2Br* → MoOBr* + O*", "times": "3", "rev-vdW-DF2": [-0.1, 1.0, 2.3, 4.1, 5.4], "r²SCAN+rVV10": [-0.12, 1.06, 1.7, 3.6, 5.0], "optB88-vdW": [-0.13, 1.01, 2.1, 4.0, 5.3], "RPBE": [-0.02, 1.12, 0.9, 3.0, 4.5], "bonds_at_the_saddle": "Mo–O 2.23 Å", "log10_prefactor": 12.9}, {"step": "MoOBr* → MoBr* + O*", "times": "3", "rev-vdW-DF2": [-0.05, 1.01, 2.2, 4.0, 5.3], "r²SCAN+rVV10": [0.0, 1.17, 0.5, 2.6, 4.1], "optB88-vdW": [-0.07, 0.99, 2.4, 4.2, 5.5], "RPBE": [-0.03, 1.12, 1.0, 3.1, 4.5], "bonds_at_the_saddle": "Mo–O 2.27 Å", "log10_prefactor": 12.9}, {"step": "MoBr* → Mo* + Br*", "times": "3", "rev-vdW-DF2": [0.69, 0.91, 2.7, 4.4, 5.6], "r²SCAN+rVV10": [0.7, 1.0, 1.8, 3.6, 4.9], "optB88-vdW": [0.69, 0.92, 2.7, 4.4, 5.6], "RPBE": [0.68, 0.97, 2.1, 3.9, 5.2], "bonds_at_the_saddle": "Mo–Br 3.28 Å", "log10_prefactor": 12.4}, {"step": "Mo* → Mo(s)", "times": "3", "reaction_energy_eV": {"rev-vdW-DF2": -0.7, "r²SCAN+rVV10": -0.64, "optB88-vdW": -0.71, "RPBE": -0.48}}, {"step": "Mo3Si(s) → 3 Mo(s) + Si*", "times": "3", "reaction_energy_eV": {"rev-vdW-DF2": 1.25, "r²SCAN+rVV10": 1.47, "optB88-vdW": 1.17, "RPBE": 1.26}}, {"step": "Br* + Si* → SiBr*", "times": "3", "rev-vdW-DF2": [0.58, 0.79, 3.5, 5.0, 6.0], "r²SCAN+rVV10": [0.55, 0.84, 3.0, 4.6, 5.7], "optB88-vdW": [0.6, 0.75, 4.0, 5.4, 6.4], "RPBE": [0.61, 0.86, 2.8, 4.4, 5.5], "bonds_at_the_saddle": "Si–Br 2.42 Å", "log10_prefactor": 11.9}, {"step": "SiBr* + Br* → SiBr2*", "times": "3", "rev-vdW-DF2": [0.3, 0.46, 7.1, 8.0, 8.6], "r²SCAN+rVV10": [0.35, 0.57, 5.9, 7.0, 7.7], "optB88-vdW": [0.22, 0.4, 7.7, 8.4, 9.0], "RPBE": [0.43, 0.6, 5.5, 6.7, 7.5], "bonds_at_the_saddle": "Br–Si 2.45 Å", "log10_prefactor": 12.0}, {"step": "SiBr2* → SiBr2(g)", "times": "3", "rev-vdW-DF2": [2.22, 2.22, -5.4, -1.5, 1.2], "r²SCAN+rVV10": [2.57, 2.57, -9.2, -4.7, -1.5], "optB88-vdW": [2.19, 2.19, -5.2, -1.3, 1.4], "RPBE": [1.41, 1.41, 3.1, 5.5, 7.2], "log10_prefactor": 18.0}]}, {"dose": "SiCl4", "sum": "12 Mo(s) + 10 SiCl4(g) + 6 O* → 4 Mo3Si(s) + 6 SiO(g) + 40 Cl*", "steps": [{"step": "SiCl4(g) → SiCl4*", "times": "10", "rev-vdW-DF2": [-0.41, 0.0, 4.8, 4.8, 4.7], "r²SCAN+rVV10": [-0.42, 0.0, 4.8, 4.8, 4.7], "optB88-vdW": [-0.52, 0.0, 4.8, 4.8, 4.7], "RPBE": [0.23, 0.23, -0.9, -0.3, 0.2]}, {"step": "SiCl4* → SiCl3* + Cl*", "times": "10", "rev-vdW-DF2": [-1.45, 4.0, 5.5, 6.5], "r²SCAN+rVV10": [-1.54, 0.95, 2.5, 4.3, 5.5], "optB88-vdW": [-1.46, 0.87, 3.4, 5.0, 6.1], "RPBE": [-1.36, 1.13, 0.7, 2.7, 4.2], "bonds_at_the_saddle": "Si–Cl 2.16 Å", "log10_prefactor": 12.7}, {"step": "SiCl3* → SiCl2* + Cl*", "times": "10", "rev-vdW-DF2": [-0.32, 0.23, 10.1, 10.5, 10.8], "r²SCAN+rVV10": [-0.35, 0.3, 9.3, 9.8, 10.2], "optB88-vdW": [-0.26, 0.34, 8.8, 9.5, 9.9], "RPBE": [-0.12, 0.61, 6.0, 7.1, 7.9], "bonds_at_the_saddle": "Cl–Si 2.62 Å", "log10_prefactor": 12.5}, {"step": "SiCl2* → SiCl* + Cl*", "times": "10", "rev-vdW-DF2": [-0.26, 0.29, 9.4, 10.0, 10.4], "r²SCAN+rVV10": [-0.31, 0.37, 8.6, 9.3, 9.8], "optB88-vdW": [-0.18, 0.32, 9.1, 9.7, 10.1], "RPBE": [-0.37, 0.32, 9.2, 9.8, 10.2], "bonds_at_the_saddle": "Cl–Si 2.32 Å", "log10_prefactor": 12.6}, {"step": "SiCl* → Cl* + Si*", "times": "10", "rev-vdW-DF2": [-0.59, 0.3, 9.5, 10.1, 10.4], "r²SCAN+rVV10": [-0.56, 0.52, 7.2, 8.1, 8.8], "optB88-vdW": [-0.61, 0.23, 10.3, 10.7, 11.0], "RPBE": [-0.62, 0.35, 9.0, 9.6, 10.1], "bonds_at_the_saddle": "Si–Cl 2.22 Å", "log10_prefactor": 12.7}, {"step": "5/3 Mo(s) + Si* → 1/3 Mo5Si3(s)", "times": "36/5", "reaction_energy_eV": {"rev-vdW-DF2": -1.03, "r²SCAN+rVV10": -1.2, "optB88-vdW": -0.97, "RPBE": -1.04}}, {"step": "3/4 Mo5Si3(s) → 5/4 Mo3Si(s) + Si*", "times": "16/5", "reaction_energy_eV": {"rev-vdW-DF2": 0.75, "r²SCAN+rVV10": 0.87, "optB88-vdW": 0.73, "RPBE": 0.77}}, {"step": "Si* + O* → SiO*", "times": "6", "rev-vdW-DF2": [-0.06, 0.78, 4.6, 6.1, 7.1], "r²SCAN+rVV10": [-0.08, 0.9, 3.3, 4.9, 6.1], "optB88-vdW": [-0.05, 0.71, 5.3, 6.6, 7.6], "RPBE": [-0.17, 0.78, 4.5, 6.0, 7.0], "bonds_at_the_saddle": "O–Si 2.95 Å", "log10_prefactor": 12.9}, {"step": "SiO* → SiO(g)", "times": "6", "rev-vdW-DF2": [2.44, 2.44, -9.0, -4.6, -1.5], "r²SCAN+rVV10": [2.8, 2.8, -12.8, -7.7, -4.2], "optB88-vdW": [2.32, 2.32, -7.7, -3.5, -0.6], "RPBE": [1.97, 1.97, -4.0, -0.4, 2.0], "log10_prefactor": 16.9}]}, {"dose": "H2", "sum": "20 H2(g) + 40 Cl* → 40 HCl(g)", "steps": [{"step": "H2(g) → H2*", "times": "20", "rev-vdW-DF2": [-0.06, 0.0, 5.8, 5.7, 5.7], "r²SCAN+rVV10": [-0.06, 0.0, 5.8, 5.7, 5.7], "optB88-vdW": [-0.08, 0.0, 5.8, 5.7, 5.7], "RPBE": [0.02, 0.02, 5.8, 5.7, 5.7]}, {"step": "H2* → 2 H*", "times": "20", "rev-vdW-DF2": [-0.98, 0.7, 3.0, 4.2, 4.9], "r²SCAN+rVV10": [-1.19, 0.66, 3.4, 4.5, 5.2], "optB88-vdW": [-1.0, 0.76, 2.4, 3.6, 4.5], "RPBE": [-0.97, 0.78, 2.2, 3.4, 4.3], "bonds_at_the_saddle": "H–H 0.95 Å", "log10_prefactor": 10.3}, {"step": "Cl* + H* → HCl*", "times": "40", "rev-vdW-DF2": [1.75, 1.96, -7.1, -3.6, -1.1], "r²SCAN+rVV10": [1.94, 2.19, -9.5, -5.5, -2.7], "optB88-vdW": [1.8, 2.05, -8.0, -4.3, -1.7], "RPBE": [1.74, 2.02, -7.7, -4.0, -1.5], "bonds_at_the_saddle": "Cl–H 1.47 Å", "log10_prefactor": 13.7}, {"step": "HCl* → HCl(g)", "times": "40", "rev-vdW-DF2": [0.27, 0.27, 11.5, 11.9, 12.1], "r²SCAN+rVV10": [0.29, 0.29, 11.3, 11.7, 12.0], "optB88-vdW": [0.3, 0.3, 11.2, 11.6, 11.9], "RPBE": [-0.01, 0.0, 13.0, 13.1, 13.1], "log10_prefactor": 14.2}]}]}, "competing_reactions": {"fastest_steps_of_each_reactant_and_ligand": {"MoO2Br2*": [{"step": "MoO2Br2* → MoO2Br* + Br*", "values": "as above"}, {"step": "MoO2Br2* → MoOBr2* + O*", "rev-vdW-DF2": [-0.57, 0.28, 9.8, 10.3, 10.7], "r²SCAN+rVV10": [0.01, 12.6, 12.6, 12.6], "optB88-vdW": [-0.5, 0.36, 8.9, 9.6, 10.0], "RPBE": [-0.47, 0.4, 8.6, 9.3, 9.8], "bonds_at_the_saddle": "Mo–O 2.54 Å", "log10_prefactor": 12.8}, {"step": "MoO2Br2* + SiCl3* → MoO2Br* + SiBrCl3*", "note": "In DFT further bonds parted beyond its top.", "rev-vdW-DF2": [0.46, 3.9, 5.4, 6.5], "r²SCAN+rVV10": [0.34, 0.95, 2.5, 4.3, 5.5], "optB88-vdW": [0.53, 0.81, 4.0, 5.5, 6.6], "RPBE": [0.09, 1.0, 2.0, 3.8, 5.1], "bonds_at_the_saddle": "Mo–Br 3.60 Å, Br–Si 2.72 Å", "log10_prefactor": 12.7}, {"step": "MoO2Br2* → MoO2Br2(g)", "rev-vdW-DF2": [3.04, 3.04, -13.5, -8.0, -4.2], "r²SCAN+rVV10": [3.33, 3.33, -16.6, -10.6, -6.4], "optB88-vdW": [3.1, 3.1, -14.1, -8.5, -4.6], "RPBE": [1.43, 1.43, 3.7, 6.2, 7.9], "log10_prefactor": 18.8}], "SiCl4*": [{"step": "SiCl4* → SiCl4(g)", "rev-vdW-DF2": [0.41, 0.41, 12.0, 12.5, 12.9], "r²SCAN+rVV10": [0.42, 0.42, 11.8, 12.4, 12.8], "optB88-vdW": [0.52, 0.52, 10.8, 11.6, 12.1], "RPBE": [-0.23, 0.0, 13.0, 13.1, 13.1], "log10_prefactor": 16.1}, {"step": "SiCl4* → SiCl3* + Cl*", "values": "as above"}], "H2*": [{"step": "H2* → H2(g)", "rev-vdW-DF2": [0.06, 0.06, 11.5, 11.4, 11.4], "r²SCAN+rVV10": [0.06, 0.06, 11.5, 11.5, 11.4], "optB88-vdW": [0.08, 0.08, 11.3, 11.3, 11.2], "RPBE": [-0.02, 0.0, 12.3, 12.1, 12.0], "log10_prefactor": 12.0}, {"step": "H2* → 2 H*", "values": "as above"}, {"step": "H2* + O* → OH* + H*", "rev-vdW-DF2": [-0.91, 0.76, 1.8, 3.2, 4.1], "r²SCAN+rVV10": [-1.14, 0.68, 2.7, 3.9, 4.7], "optB88-vdW": [-0.84, 0.85, 0.9, 2.4, 3.4], "RPBE": [-1.12, 0.84, 1.1, 2.5, 3.5], "bonds_at_the_saddle": "H–H 0.95 Å, H–O 1.34 Å", "log10_prefactor": 9.9}]}, "the_precursor_alone": {"about": "One dose and purge of the precursor on the clean face at 400 °C, in rev-vdW-DF2's simulation.", "gases_given_off_less_taken_up_per_nm2": {"MoO2Br2(g)": -8.3, "SiBr2(g)": 5.2, "MoOBr3(g)": 2.0, "MoBr4(g)": 0.045, "SiBr4(g)": 0.02, "MoOBr2(g)": 0.007}, "left_on_each_nm2": {"O*": 15, "SiO*": 0.11}, "one_of_its_routes": "1/15 MoSi2(s) + MoO2Br2(g) → 2/15 Mo3Si(s) + 2/3 MoOBr3(g) + 4/3 O*", "steps": [{"step": "MoO2Br2(g) → MoO2Br2*", "values": "as above"}, {"step": "MoO2Br2* → MoOBr2* + O*", "values": "as above"}, {"step": "MoOBr2* → MoBr2* + O*", "rev-vdW-DF2": [-0.62, 0.28, 9.8, 10.3, 10.7], "r²SCAN+rVV10": [-0.61, 0.36, 9.0, 9.7, 10.1], "optB88-vdW": [-0.62, 0.3, 9.7, 10.2, 10.6], "RPBE": [-0.74, 0.27, 10.0, 10.4, 10.8], "bonds_at_the_saddle": "Mo–O 2.25 Å", "log10_prefactor": 12.8}, {"step": "MoBr2* → MoBr* + Br*", "times": "1/3", "rev-vdW-DF2": [-0.04, 0.53, 7.0, 8.0, 8.7], "r²SCAN+rVV10": [0.02, 0.64, 5.8, 7.0, 7.8], "optB88-vdW": [-0.09, 0.51, 7.2, 8.2, 8.8], "RPBE": [-0.21, 0.52, 7.1, 8.0, 8.7], "bonds_at_the_saddle": "Mo–Br 3.16 Å", "log10_prefactor": 12.6}, {"step": "MoBr* → Mo* + Br*", "times": "1/3", "values": "as above"}, {"step": "MoBr2* + Br* → MoBr3*", "times": "2/3", "rev-vdW-DF2": [0.36, 0.44, 7.4, 8.2, 8.8], "r²SCAN+rVV10": [0.48, 0.56, 6.2, 7.2, 8.0], "optB88-vdW": [0.38, 0.45, 7.3, 8.2, 8.8], "RPBE": [0.57, 0.63, 5.4, 6.6, 7.4], "bonds_at_the_saddle": "Mo–Br 2.92 Å", "log10_prefactor": 12.1}, {"step": "MoBr3* + O* → MoOBr3*", "times": "2/3", "note": "In DFT further bonds parted beyond its top.", "rev-vdW-DF2": [0.79, 0.94, 2.5, 4.2, 5.4], "r²SCAN+rVV10": [0.75, 0.91, 2.8, 4.5, 5.7], "optB88-vdW": [0.77, 0.9, 2.8, 4.5, 5.7], "RPBE": [0.91, 0.99, 1.9, 3.7, 5.0], "bonds_at_the_saddle": "Mo–O 2.96 Å", "log10_prefactor": 12.5}, {"step": "MoOBr3* → MoOBr3(g)", "times": "2/3", "rev-vdW-DF2": [3.69, 3.69, -19.2, -12.6, -7.9], "r²SCAN+rVV10": [4.02, 4.02, -22.7, -15.5, -10.4], "optB88-vdW": [3.63, 3.63, -18.6, -12.0, -7.5], "RPBE": [1.96, 1.96, -0.8, 2.6, 5.0], "log10_prefactor": 19.9}, {"step": "Mo* → Mo(s)", "times": "1/3", "values": "as above"}, {"step": "3/4 Mo5Si3(s) → 5/4 Mo3Si(s) + Si*", "times": "0.1067", "values": "as above"}, {"step": "1/2 Mo(s) + Si* → 1/2 MoSi2(s)", "times": "2/3", "reaction_energy_eV": {"rev-vdW-DF2": -0.72, "r²SCAN+rVV10": -0.85, "optB88-vdW": -0.66, "RPBE": -0.72}}, {"step": "5/7 MoSi2(s) → 1/7 Mo5Si3(s) + Si*", "times": "0.56", "reaction_energy_eV": {"rev-vdW-DF2": 0.59, "r²SCAN+rVV10": 0.69, "optB88-vdW": 0.53, "RPBE": 0.58}}]}, "by_thermodynamics": {"about": "Each reactant's most favourable overall reaction by itself or with the film, whatever its rate, among the calculated solids and this network's gases, by rev-vdW-DF2's free energy at 300 °C.", "MoO2Br2": {"reaction": "3/2 MoSi2(s) + MoO2Br2(g) → 1/2 Mo5Si3(s) + SiO2(s) + 1/2 SiBr4(g)", "electronic energy, and free energy at 200, 300 and 400 °C with each gas at 1 bar, in eV": {"rev-vdW-DF2": [-4.03, -3.36, -3.23, -3.11], "r²SCAN+rVV10": [-4.63, -3.96, -3.84, -3.71], "optB88-vdW": [-4.32, -3.65, -3.52, -3.4], "RPBE": [-2.99, -2.32, -2.19, -2.07]}, "agreement": "The functionals agree on the sign at 300 °C, where they differ by up to 1.65 eV, or 52% of its mean size."}, "SiCl4": "none", "H2": "none"}, "decomposition_in_the_gas": {"method": "Single points in Gaussian bases in our DFT code, on PBE0-D3(BJ) structures, for the single steps that a search with the learned potential OrbMol-v2 found likeliest. Saddles have transition-state theory's rates, and bonds that break without one a ceiling, from rejoining at every collision. The rates are for 10 Pa of the vapour in 100 Pa of N2, and are forward ones alone, so less is lost where the products rejoin. Surfaces, chains and routes of several steps aren't counted, and can be far faster. Against 5 measured rates of silanes' and aluminium alkyls' eliminations at high pressure, the rates were off by a mean factor of 18.1 in ωB97M-V, 19.8 in PBE0-D3(BJ) and 86.0 in r²SCAN-D4. As free-energy barriers, in ωB97M-V, 8 differences between them of over 0.2 eV (0.68 on average) were 29% off, and 100% had the right sign. So ωB97M-V missed our pass mark (tenfold, with differences under 50% off and 85% right in sign). No transition metal's rate was checked, nor the slowing at low pressure. These rates aren't in the simulation.", "MoO2Br2": {"fastest_at_400_°C": "MoO2Br2 → MoO2Br + Br", "log10 of a ceiling on the calculated channels' forward rate per second at 200, 300 and 400 °C": {"ωB97M-V": [-20.3, -14.4, -10.3], "PBE0-D3(BJ)": [-22.4, -16.1, -11.7], "r²SCAN-D4": [-24.1, -17.5, -12.9], "ωB97M(2)": [-22.9, -16.5, -12.0], "CCSD(T)": [-22.0, -15.8, -11.5]}}, "SiCl4": {"fastest_at_400_°C": "SiCl4 → SiCl3 + Cl", "log10 of a ceiling on the calculated channels' forward rate per second at 200, 300 and 400 °C": {"ωB97M-V": [-33.7, -25.2, -19.3], "PBE0-D3(BJ)": [-31.8, -23.6, -18.0], "r²SCAN-D4": [-31.6, -23.5, -17.9], "ωB97M(2)": [-33.3, -24.9, -19.1], "CCSD(T)": [-32.7, -24.4, -18.6]}}, "H2": {"fastest_at_400_°C": "H2 → 2 H", "log10 of a ceiling on the calculated channels' forward rate per second at 200, 300 and 400 °C": {"ωB97M-V": [-39.8, -31.6, -25.8], "PBE0-D3(BJ)": [-38.0, -30.1, -24.5], "r²SCAN-D4": [-39.4, -31.3, -25.6], "ωB97M(2)": [-39.8, -31.6, -25.8], "CCSD(T)": [-40.2, -31.9, -26.1]}}}}, "simulated_growth": {"about": "Simulated every 25 °C. Growth is the metal's atoms a nm² in the last cycle, and counts from 0.15. It's unlimited, as in chemical vapour deposition, if it's over 30 or if a dose of the precursor by itself still deposits over a quarter as much after 200 to 1,900 s of it, on the shared steps, which lack any traps or routes that this cycle's add. That deposit may then still be changing, by tenfold or more. What one reactant deposits otherwise is named at about that share, and etching is a net loss of the metal. Such rates assume an endless supply of gas. Self-limited growth needn't be saturated, since the cycle may clear the residues that stop a reactant by itself. A window is where growth is self-limited, the metal's share of the deposit is within 9 at.% of the film's, the precursor doesn't go on depositing with its residues, and no foreign solid is named. One is named only if it's favoured at the end of every dose (in unlimited growth, of the precursor's), among the elements and the incomplete set of compounds, nearly all binary, that were calculated. The face also has to hold over one atom a nm² of each of its foreign elements, even if only in whole ligands, so a solid may be favoured within a window too. Of several, the one that gains most for each of its atoms is named, though another may be more stable. Wherever growth passed those tests as self-limited, up to five cycles were also run with the precursor's dose 100 times as long, and likewise with that of any co-reactant with Al or Zn. The precursor's part of a deposit is its metal, and that co-reactant's is all the rest. Unless that part was then under 4.5 atoms a nm², or under 7.5 times the usual growth, whole runs followed with the dose 10 and 100 times as long, and one that swings gives its mean. A rise from one length to the next is steep if each usual dose's length adds over 0.15 atoms a nm², and over a quarter of the usual growth. Growth doesn't count as self-limited where that part passes 45 atoms a nm² (80 for the precursor on a metal, with a co-reactant of Si or B, or with one of Al or Zn where the precursor alone deposits under 0.15) with or after a steep rise, even if it then levels off. Where the hundredfold dose gave under 45, but over 13.5 and over 22.5 times the usual growth, a dose 1,000 times as long was run too, which counts only if its own rise is steep. All those runs start from the clean face, which a longer dose can poison sooner, so a rise can be missed. The amounts are given up to 400 °C, and not for the further runs. All four functionals put every checked deposition from a halide, a carbonyl or RuO4 too far uphill, by about half of its enthalpy's mean size, so a lack of growth, or etching, may be false even where they agree.", "doubt": "SiO leaves as fast as its vapour pressure in the model allows at 550 to 625 °C in rev-vdW-DF2; 550 to 625 °C in optB88-vdW; 450 °C in RPBE. That rate is an upper bound, and the pressure can be several powers of ten off, so any etching, onset or end of growth there is unsure. Near or below the simulated amounts of O*, DFT's layers rebuild the face or react, so their saturation is unsure, and a real face may go on reacting.", "rev-vdW-DF2": {"outcomes": {"50 to 550 °C": "no growth of MoSi2, with solid SiO2 favoured", "575 to 600 °C": "self-limited growth, off the film's composition, with solid SiO2 favoured", "625 to 650 °C": "self-limited growth, off the film's composition"}, "°C": [100, 150, 200, 250, 300, 350, 400], "Mo in a cycle": [0, 0, 0, 0, 0, 0, 0.0057], "Si in a cycle": [0, 0, 0, 0, 0, 0, 0.025], "Mo from the precursor alone": [0, 0, 0, 0, 0, 0, 0], "still_changing_in_the_last_cycle": "500 °C", "at_400_°C_where_the_cycles_give_no_growth": {"left_on_each_nm2": {"O*": 15, "SiO*": 2.0, "Cl*": 0.98, "H*": 0.094}, "most_limiting_step": "The face is still slowly filling with O, of which the doses remove less than they bring."}}, "r²SCAN+rVV10": {"outcomes": {"50 to 650 °C": "no growth of MoSi2, with solid SiO2 favoured"}, "°C": [100, 150, 200, 250, 300, 350, 400], "Mo in a cycle": [0, 0, 0, 0, 0, 0, 0], "Si in a cycle": [0, 0, 0, 0, 0, 0, 0.0057], "Mo from the precursor alone": [0, 0, 0, 0, 0, 0, 0], "still_changing_in_the_last_cycle": "50 and 550 to 650 °C", "at_400_°C_where_the_cycles_give_no_growth": {"left_on_each_nm2": {"O*": 15, "Cl*": 1.5, "H*": 0.65, "SiO*": 0.57}, "most_limiting_step": "None was found within a few cycles, but making 2 OH* → H2O* + O* ten times faster both ways helps later. Over the last 20 of 200 more cycles the mean growth is 0.00041 with that haste, and 0.00013 without. No other step was followed so long."}}, "optB88-vdW": {"outcomes": {"50 to 550 °C": "no growth of MoSi2, with solid SiO2 favoured", "575 °C": "self-limited growth, off the film's composition, with solid SiO2 favoured", "600 to 650 °C": "self-limited growth, off the film's composition"}, "°C": [100, 150, 200, 250, 300, 350, 400], "Mo in a cycle": [0, 0, 0, 0, 0, 0, 0], "Si in a cycle": [0, 0, 0, 0, 0, 0.0081, 0.025], "Mo from the precursor alone": [0, 0, 0, 0, 0, 0, 0], "still_changing_in_the_last_cycle": "50, 375 and 475 to 525 °C", "at_400_°C_where_the_cycles_give_no_growth": {"left_on_each_nm2": {"O*": 14, "Cl*": 2.2, "SiO*": 0.83, "H*": 0.27}, "most_limiting_step": "The face is still slowly filling with O, of which the doses remove less than they bring."}}, "RPBE": {"outcomes": {"50 to 500 °C": "no growth of MoSi2, with solid SiO2 favoured", "525 to 550 °C": "no growth of MoSi2", "575 to 650 °C": "etching"}, "°C": [100, 150, 200, 250, 300, 350, 400], "Mo in a cycle": [0.01, 0.0058, 0, 0, 0, 0, -0.0064], "Si in a cycle": [-0.0067, 0, 0, 0, 0, 0, -0.014], "Mo from the precursor alone": [0.009, 0, 0.0051, 0, 0, 0, -0.0065], "still_changing_in_the_last_cycle": "125 °C", "earlier_cycles_that_did_grow_where_the_last_doesn't,_if_ten_or_more": {"150 °C": 14}, "at_400_°C_where_the_cycles_give_no_growth": {"left_on_each_nm2": {"O*": 13, "H*": 0.22}}}, "rev-vdW-DF2, if every adsorbate crowds every other": {"50 to 650 °C": "no growth of MoSi2, with solid SiO2 favoured"}, "rev-vdW-DF2, if a metal atom can join or leave the film with one halogen, as at a kink": {"50 to 550 °C": "no growth of MoSi2, with solid SiO2 favoured", "575 to 600 °C": "self-limited growth, off the film's composition, with solid SiO2 favoured", "625 to 650 °C": "self-limited growth, off the film's composition"}}, "one_simulated_cycle": {"about": "Cycle 100 of rev-vdW-DF2's simulation at 575 °C, on each nm². Only the largest amounts are given.", "doses": [{"dose": "MoO2Br2", "gases_given_off_less_taken_up": {"MoO2Br2(g)": -0.46, "MoOBr3(g)": 0.17, "SiO(g)": 0.13, "SiBr2(g)": 0.099, "MoOBr2(g)": 0.069, "Br(g)": 0.052, "MoO2Br(g)": 0.0098}, "left_after_its_purge": {"O*": 14}, "change_in_solids": {"Mo(s)": 0.88, "Mo3Si(s)": -0.22}}, {"dose": "SiCl4", "gases_given_off_less_taken_up": {"SiCl4(g)": -0.78, "SiO(g)": 0.31}, "left_after_its_purge": {"O*": 14, "Cl*": 2.2, "MoCl*": 0.85}, "change_in_solids": {"Mo(s)": -2.0, "Mo3Si(s)": 0.31, "Mo5Si3(s)": 0.051}}, {"dose": "H2", "gases_given_off_less_taken_up": {"HCl(g)": 3.1, "H2(g)": -1.6, "SiO(g)": 0.18, "H2O(g)": 0.035}, "left_after_its_purge": {"O*": 14}, "change_in_solids": {"Mo(s)": 1.2, "Mo5Si3(s)": -0.05, "Mo3Si(s)": -0.023}}]}, "simulated_window_up_to_400_°C": {"rev-vdW-DF2": "none", "r²SCAN+rVV10": "none", "optB88-vdW": "none", "RPBE": "none", "agreement": "No functional has one.", "rev-vdW-DF2, if every adsorbate crowds every other": "none", "rev-vdW-DF2, if a metal atom can join or leave the film with one halogen, as at a kink": "none"}}